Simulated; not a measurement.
{"formula": "PbScPuO6", "space_group": "P-31c", "property": "refractive index and optical absorption", "method": {"name": "r²SCAN by independent particles, moved to HSE06's gap, without excitons, local fields, phonons or spin–orbit coupling", "program": "dft", "known_error": "We have no test on magnets, and in our tests on 54 other crystals with direct gaps over 1.2 eV, it missed the refractive index measured below the gap by 3% on average."}, "notes": ["In a magnet one shift for all transitions is crude, and those within an ion's own shell, which colour many such crystals, are missing. With Pb and Pu, spin–orbit coupling could lower the edge by anything from almost nothing to about 1.2 eV, and no value from this spectrum is corrected for that. If p, d or f levels of Pb and Pu form a band edge, spin–orbit coupling mixes them, which can brighten a weak or forbidden transition, though not one that parity forbids, and can shrink the spread between polarisations. r²SCAN misplaces the f levels of Pu, so the transitions from or to them are unreliable.", "Spin–orbit coupling, which is left out, splits a partly filled f shell, and may change the gap and this spectrum markedly.", "The onsets share the error of HSE06's gap. We have no test on such magnets, and in our tests on four magnetic dioxides of actinides HSE06 missed the measured gap by 0.3 eV on average.", "The remaining notes are on the crystal's structure and ground state.", "A partly filled 5f shell has several states in r²SCAN, and a calculation can end in one that is up to 0.1 eV per atom above the lowest, with another gap and another ranking of the magnetic orders.", "r²SCAN puts the filled 5f levels of plutonium too high and the empty ones too low, so the real gap may be much wider than r²SCAN's, as it was by 1.5 to 2 eV in our tests of three dioxides.", "With spin–orbit coupling a gap in r²SCAN is usually too narrow, so it needn't be nearer the real one than the gap without.", "r²SCAN can choose the wrong magnetic order, or give one to a crystal that really has none."], "caution": "Some of these results are doubtful; see the notes after them.", "structure": {"cell": {"a": 5.531, "c": 10.352}, "sites": [["Pb", "2b", 0, 0, 0], ["Sc", "2c", "1/3", "2/3", 0.25], ["Pu", "2d", "2/3", "1/3", 0.25], ["O", "12i", 0.0151, 0.3773, 0.6458]], "relaxed_in": "r²SCAN", "starting_structure": "a calculated one from the Alexandria database"}, "values": {"refractive_index_at_long_wavelengths": 2.37, "electronic_permittivity": 5.61, "refractive_index_at_589_nm": 2.63, "refractive_index_at_589_nm_by_polarisation": {"across c": 2.64, "along c": 2.61}, "birefringence_at_long_wavelengths": 0.108, "birefringence_at_589_nm": 0.026, "abbe_number": null, "onset_of_direct_absorption_at_1_per_μm_eV": 2.39, "onset_above_band_gap_eV": 0.0, "onset_of_direct_absorption_at_10_per_μm_eV": 2.56, "direct_absorption_at_589_nm_per_μm": 0, "efficiency_of_an_ideal_solar_cell_0.5_μm_thick_by_direct_absorption_percent": 14.6}, "ground_state": {"method": "r²SCAN", "program": "dft", "energy_above_hull_meV_per_atom": 69, "magnetic_order": "antiferromagnetic"}, "notes_on_the_results": {"notes": ["Every transition is moved up by 0.92 eV, which makes the least direct gap 2.39 eV, as in HSE06. That is also its band gap.", "The transition across r²SCAN's least direct gap is weak: its Kane energy 2|p|²/m is 0.45 eV, as a mean over polarisations (0.00 across c and 1.4 along c). The first transition at that point whose mean Kane energy is 1 eV or more lies 2.34 eV higher.", "Some polarisation reaches 1 per μm at 2.39 eV, and at 2.52 eV all of them do, a spread of 0.13 eV. By axis, it is first reached at 2.52 eV across c and 2.39 eV along c.", "Up to 9 eV, the mean ε₂, smoothed by 0.1 eV, has peaks of 4.1 at 2.9 eV, 4.7 at 4.0 eV, 6.1 at 6.1 eV and 7.1 at 7.2 eV.", "The mean index rises by 0.3874 from 656 to 486 nm, for an Abbe number of 4.2, which doesn't count, since the crystal absorbs at or near those wavelengths.", "Sunlight (AM1.5G) offers 7.6 mA/cm² above the band gap of 2.39 eV, of which a film 500 nm thick on a mirror, with no reflection at its front, absorbs 7.6. With only the radiative loss of a perfect absorber with that gap, a film's efficiency would be 14.6%.", "The order of its spins splits polarisations that the given structure makes alike, so the spread of the onsets is unsure, and the birefringence may owe something to that order.", "The remaining notes are on the crystal's structure and ground state.", "The ground state's moments on plutonium are the spins alone, without the orbital moments that spin–orbit coupling brings. The real moments on plutonium, and their order, may be quite different, or they may vanish.", "The ground state's band edges weren't searched for again with spin–orbit coupling, so its gap with that may be too wide."]}, "run_times": {"this_property": ["HSE06 single point with band energies, 2 runs (36 atoms, 16 k-points, bands at 5 k-points, spin-polarised): 12 to 16 min each on 32 vCPUs.", "PBEsol+U single point, 2 runs (36 atoms, 4 k-points, spin-polarised): 26 to 35 s each on 4 vCPUs (AMD EPYC).", "PBEsol+U search for the lowest filling of the orbitals (36 atoms, 4 k-points, spin-polarised, light settings): 34 s on 4 vCPUs (AMD EPYC).", "r²SCAN single point with independent-particle optics, 2 runs (36 atoms, 96 k-points, spin-polarised): 2.8 min (1 k-point for the optics, 115 empty bands) and 91 min (182 empty bands, k·p interpolation between the k-points) on 16 vCPUs (AMD EPYC).", "Together these used 40 vCPU-hours."]}}